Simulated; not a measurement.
{"formula": "C12H18Cl3NO2Si2Ti", "space_group": "P-1", "property": "spin–orbit splittings at the band edges", "method": {"name": "r²SCAN with spin–orbit coupling", "program": "dft", "known_error": "In our tests on 11 semiconductors with no atom heavier than tellurium, r²SCAN's split-off energies were typically 5% under the measured ones (in Carrier and Wei, arXiv:cond-mat/0403409), while its gaps are usually too narrow, and its spin splittings have had only one test against measurement (Sakano et al., arXiv:1205.3005)."}, "notes": ["The bands, and so the gap, were made self-consistent with spin–orbit coupling, with no atom moved.", "The crystal has an inversion, which with time reversal keeps every level twofold, so no band's spins are split.", "Coordinates of k are in the reciprocal axes of the conventional cell.", "The remaining notes are on the crystal's structure and ground state.", "In a crystal of molecules, the gap in r²SCAN+rVV10 was typically 35 to 45% narrower than by G₀W₀ in our tests."], "values": {"r²SCAN_gap_without_the_coupling_eV": 2.1, "r²SCAN_gap_with_the_coupling_eV": 2.1, "valence_top_at": "Γ", "conduction_bottom_at": "zone-boundary point k = (0, 0.5, −0.5)", "valence_spin_splitting_meV": 0, "valence_spin_splitting_coefficient_α_eV_Å": 0, "conduction_spin_splitting_meV": 0, "conduction_spin_splitting_coefficient_α_eV_Å": 0}, "structure": {"cell": {"a": 6.595, "b": 9.376, "c": 14.85, "alpha": 98.07, "beta": 90.27, "gamma": 97.13}, "sites": [["N", "2i", 0.1766, 0.2176, 0.2725], ["H", "2i", 0.0247, 0.3625, 0.4902], ["H", "2i", 0.0429, 0.3948, 0.9364], ["H", "2i", 0.1749, 0.7833, 0.5216], ["H", "2i", 0.1076, 0.0202, 0.94], ["H", "2i", 0.1549, 0.0728, 0.8319], ["H", "2i", 0.1674, 0.8111, 0.3584], ["H", "2i", 0.1722, 0.3824, 0.6864], ["H", "2i", 0.1466, 0.6655, 0.6046], ["H", "2i", 0.21, 0.9007, 0.8545], ["H", "2i", 0.2724, 0.8716, 0.1961], ["H", "2i", 0.2983, 0.0783, 0.4996], ["H", "2i", 0.3807, 0.9254, 0.0958], ["H", "2i", 0.437, 0.0669, 0.3974], ["H", "2i", 0.4289, 0.2369, 0.4647], ["H", "2i", 0.4777, 0.2137, 0.7021], ["H", "2i", 0.4533, 0.3847, 0.9151], ["H", "2i", 0.4842, 0.0091, 0.203], ["H", "2i", 0.4377, 0.7625, 0.9511], ["Ti", "2i", 0.3353, 0.3885, 0.2573], ["Si", "2i", 0.1048, 0.157, 0.3776], ["Si", "2i", 0.1606, 0.1013, 0.1676], ["C", "2i", 0.0154, 0.8363, 0.3458], ["C", "2i", 0.0413, 0.0273, 0.6496], ["C", "2i", 0.0628, 0.7199, 0.5589], ["C", "2i", 0.1032, 0.9808, 0.8671], ["C", "2i", 0.1616, 0.2656, 0.6774], ["C", "2i", 0.1519, 0.3482, 0.9741], ["C", "2i", 0.2392, 0.2286, 0.0834], ["C", "2i", 0.317, 0.1855, 0.6857], ["C", "2i", 0.3423, 0.9648, 0.1657], ["C", "2i", 0.3394, 0.1325, 0.4405], ["C", "2i", 0.3558, 0.3407, 0.9652], ["C", "2i", 0.4116, 0.2637, 0.0349], ["O", "2i", 0.0775, 0.2807, 0.0435], ["O", "2i", 0.2488, 0.0415, 0.6691], ["Cl", "2i", 0.2083, 0.5547, 0.1857], ["Cl", "2i", 0.3417, 0.6506, 0.7691], ["Cl", "2i", 0.3631, 0.5117, 0.3962]], "relaxed_in": "r²SCAN+rVV10", "starting_structure": "a measured one from the Crystallography Open Database"}, "ground_state": {"method": "r²SCAN+rVV10", "program": "dft", "energy_above_hull_meV_per_atom": 261, "magnetic_order": "none"}, "notes_on_the_results": {"notes": ["Without the coupling, neither edge is a threefold level that lies clear of the other bands, so no split-off energy is given."]}, "run_times": {"this_property": ["r²SCAN single point, 2 runs (78 atoms): 17 s (48 k-points) and 21 s (12 k-points) on 16 vCPUs.", "r²SCAN single point with band energies, 2 runs (78 atoms, 12 k-points): 24 s (bands at 62 k-points) and 35 s (bands at 44 k-points) on 16 vCPUs.", "r²SCAN+SOC single point with band energies (78 atoms, 12 k-points, with a search for the band edges over many further k-points): 27 s on 16 vCPUs (AMD EPYC).", "Together these used 33 vCPU-minutes."]}}